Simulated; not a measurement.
{"material": "amorphous Si₅₆La₃₆Al₈ oxynitride with 15% N", "nominal_atomic_percent": {"Al": 3.01, "La": 13.56, "N": 9.35, "O": 52.99, "Si": 21.09}, "how_its_cells_were_made": "The learned potential PET-MAD-S 1.6 cooled 6 melts of about 100 atoms (starting temperature 3600 to 4200 K) at 80 to 93 K/ps, with its pressure corrected to DFT's, to 45% of their starting temperature, and then to 300 K in a few ps. VASP, in r²SCAN+rVV10 without spin, then relaxed each glass's atoms and volume at 0 K. Springs kept the hot anions from pairing. So fast a quench leaves more disorder than a real glass has, and the composition may really crystallise or unmix.", "cells": 6, "density": {"method": "The volume that VASP's r²SCAN+rVV10 gave after the learned potential's quench.", "known_error": "It was 4% from the measured density (root mean square) in 45 oxide glasses and dense films.", "g_per_cm3": 4.29}, "thermal_conductivity": {"method": "Calculated by the harmonic theory of Allen and Feldman, in r²SCAN+rVV10 without spin, by our plane-wave PAW DFT code. That relaxed each cell's atoms again at its volume, to 0.003 eV/Å, and found its force constants by perturbation theory, at 500 eV and Γ. They were interpolated to 4×4×4 wavevectors, with the long-ranged forces of the Born charges. A mode's diffusivity sums its couplings to the others by the heat flux, and we gave that sum's delta function a Gaussian's standard deviation of 1.3 meV, which is four spacings of the lower half of the modes. The modes have Bose–Einstein statistics, and the structure is frozen at every temperature. Anharmonicity, the long free paths of sound waves, any electrons' heat and a film's interfaces are left out.", "known_error": "It usually reads low, and it failed its check on films. For about 55 bulk oxide glasses at room temperature, it gave a median 0.8 of the measured value, and 0.65 to 1.1 for eight in ten. About a quarter of those were measured as diffusivities, which we multiplied by our own heat capacities. For 19 oxide and nitride films the median was 0.8 too, but that range was 0.5 to 1.6, and it predicted the changes between one laboratory's films no better than assuming none. In–Zn and In–Ga–Zn oxides read 0.45 to 0.75, and no oxide of Hf or Zr could be checked. Other temperatures are nearly unchecked, and the cold values can be much lower still, as Si₃N₄'s was at 100 K.", "numerical_tests": "In tests on three to fourteen oxide cells each, other k-points, a higher cutoff or HSE06 moved the value at 300 K by under 2%. Twice the atoms moved Al₂O₃'s by 2%, and SiO₂'s by −1 ± 8%. VASP's force constants, with our own sum, agreed within 3% in two cells.", "cautions": ["Some of these results are doubtful; see the notes after them."], "at_300_k_w_per_m_k": 0.679, "its_standard_error_over_the_cells": 0.02, "by_cell_at_300_k_w_per_m_k": {"1": 0.689, "2": 0.678, "3": 0.724, "4": 0.614, "5": 0.718, "6": 0.65}, "thermal_diffusivity_at_300_k_mm2_per_s": 0.335, "by_temperature_w_per_m_k": {"100 K": 0.355, "150 K": 0.479, "200 K": 0.567, "250 K": 0.631, "300 K": 0.679, "400 K": 0.743, "500 K": 0.783, "600 K": 0.808}, "notes_on_the_results": {"cautions": ["In cell 3, some interpolated modes away from Γ are imaginary, and are left out."]}}, "minimum_thermal_conductivity": {"method": "Cahill and Pohl's formula, for comparison, with the speeds of sound from Voigt's averages of VASP's r²SCAN+rVV10 elastic constants. For those a learned potential proposed how the ions follow a strain.", "known_error": "For about 75 oxides and nitrides, the value at 300 K was a median 1.0 times the measured one, and 0.7 to 1.6 for eight in ten. Such cells' Young's moduli average about a fifth under the measured ones, so the speeds are probably a tenth low.", "longitudinal_and_transverse_speeds_km_per_s": [5.44, 2.88], "at_300_k_w_per_m_k": 0.96, "at_high_temperature_w_per_m_k": 1.1}, "thermodynamics": {"method": "Our harmonic sums over the same r²SCAN+rVV10 modes of our DFT code, at constant volume.", "known_error": "They weren't checked against measurements. They leave out anharmonicity, expansion, the glass transition and the configurational entropy.", "heat_capacity_j_per_g_k": {"100 K": 0.194, "150 K": 0.288, "200 K": 0.362, "250 K": 0.423, "300 K": 0.472, "400 K": 0.542, "500 K": 0.588, "600 K": 0.617}, "vibrational_entropy_at_300_k_j_per_k_and_mole_of_atoms": 17.6, "zero_point_energy_mev_per_atom": 86.3}, "vibrations": {"method": "Our sums over the same harmonic r²SCAN+rVV10 modes and Allen–Feldman diffusivities of our DFT code, with the cells pooled. A participation ratio is 1 where all atoms share a mode's energy equally.", "known_error": "They weren't checked against measurements. In four cells of various glasses, VASP's wavenumbers agreed within about 5 cm⁻¹ (root mean square). So small a cell describes the lowest band poorly, and overstates a localised mode's participation ratio.", "columns": ["per cent of the modes", "their mean diffusivity in mm²/s", "per cent of the conductivity at 300 K", "their mean participation ratio at Γ", "per cent of the infrared intensity at Γ, by the Born charges of every cell"], "by_wavenumber_per_cm": {"0 to 100": [8.8, 0.576, 22.5, 0.16, 1.2], "100 to 200": [16.0, 0.4, 27.3, 0.34, 6.6], "200 to 300": [14.0, 0.306, 17.0, 0.41, 6.6], "300 to 400": [11.9, 0.303, 12.8, 0.39, 6.3], "400 to 500": [11.4, 0.293, 10.3, 0.39, 10.8], "500 to 600": [7.7, 0.227, 4.6, 0.34, 5.5], "600 to 700": [4.5, 0.133, 1.3, 0.22, 4.1], "700 to 800": [4.8, 0.125, 1.0, 0.17, 8.0], "800 to 900": [6.2, 0.115, 0.9, 0.13, 16.7], "900 to 1000": [8.2, 0.162, 1.3, 0.17, 20.2], "1000 to 1100": [5.2, 0.237, 0.9, 0.13, 11.5], "1100 to 1200": [1.2, 0.112, 0.1, 0.04, 2.4]}}, "dielectric_response": {"method": "Perturbation theory in r²SCAN+rVV10 by our DFT code, on a shifted 2×2×2 mesh, with the ions' part from the harmonic modes at Γ. One soft mode can dominate that part in a cell, so these are medians over every cell.", "known_error": "These weren't themselves checked against measurements. In 356 oxide cells both constants were a median 2% above those of a method in VASP, whose static constant erred by about 25% against measured oxides. That one was 1.6 to 1.8 times too high for five of nine films with much La or Zr, and only 0.4 to 0.6 of the four highest measured constants, those of Nb₂O₅, SrTa₂O₆, LaLuO₃ and a bismuth borate.", "electronic_dielectric_constant": 3.35, "static_dielectric_constant": 12.8, "mean_born_charges_e": {"Al": 2.79, "La": 4.02, "N": -2.34, "O": -2.03, "Si": 3.18}}, "run_times": ["r²SCAN+rVV10 relaxation, perturbation theory with a field and Allen–Feldman sums in our DFT code, 6 runs (98 to 101 atoms): 461 to 547 s each on 16 vCPUs (AMD EPYC)."]}